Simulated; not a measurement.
{"material": "A free film of anatase (I4₁/amd) TiO2 with (001) faces, 3 layers of cations thick, at its crystal's own lattice, bare", "series": ["A free film of anatase (I4₁/amd) TiO2 with (001) faces, at its crystal's own lattice, bare. What changes is the thickness."], "method": "Plane-wave PAW DFT in VASP 6.6.1, with static nuclei and a 600 eV cutoff, on a neutral periodic film of Ti3O6 with 14 Å of vacuum and a dipole correction. It was cut from the crystal's r²SCAN+rVV10 structure (indexed on a cell of 3.775, 3.775 and 9.530 Å at 90.0°, 90.0° and 90.0°), with a face of 3.775 × 3.775 Å at 90.0°. Energies are on a 2×3 k-mesh that is shifted off Γ. Levels are on a 4×4 one with Γ, which can miss a band's edge, and so are HSE06's energies, as differences from r²SCAN+rVV10's. One-shot HSE06 is HSE06's energy and levels on r²SCAN+rVV10's orbitals, without self-consistency. There is no vibrational energy, substrate or electrode. The learned potential PET-MAD, with an electrostatic term of ours, relaxed 129 arrangements of a face on 1 cut between the layers of cations, with the inside held, and then 18 whole films. With its steps, r²SCAN+rVV10 relaxed 1 structure. No larger cell was searched, and no other phase unless the film fell into it. Every atom was free, with no symmetry. The other functionals' values are single points on that structure and on its crystal's. By our own marks, a film keeps its phase if at most a twentieth of its middle layers' bonds break, as few are new, and as vectors they lie within 0.35 Å of the crystal's on average. A bond that moves by over 1.2 Å counts as broken.", "known_errors": ["r²SCAN+rVV10's bare surface energies, as means over Wulff shapes, against 17 measured on oxides, nearly all by calorimetry on powders: 28% off on average (our mark is 25%), and 7 are too large in size; the changes between them are 79% off (mark 50%), and 37 of 49 go the right way. This missed our marks. The measurements disagree too: monoclinic ZrO2 has 3.45 J/m² by its heat of solution (Radha et al., 2009), and 1.93 by that of adsorbing water (Drazin and Castro, 2015).", "r²SCAN+rVV10's shifts of the outer atoms, against 18 from diffraction on TiO2, Al2O3, MgO and ZnO: 64% off on average (our mark is 40%), and 12 are too large in size; 16 of 18 have the right sign. This missed our marks.", "The crystals' ionisation energies in HSE06, one-shot or self-consistent, against 9 from photoemission on oxides and GaN: 7% off on average (our mark is 10%), and 3 are too large in size; the changes between them are 71% off (mark 50%), and 24 of 27 go the right way. This missed our marks.", "A search with twice the effort, from another seed, found a lower form, by over 0.02 J/m², in 0 of 40 bare films that keep their phase. The largest gain was 0.00 J/m², or 0% of their mean surface energy.", "The records give the forms so found, but a film with no such start may have missed as much.", "In PBEsol, Quantum ESPRESSO's energies for each area differ from VASP's by 1.1% on average, in 82 of our bare films.", "On average over the 83 of our bare TiO2 films that had both, one-shot HSE06 differs from self-consistent HSE06 by 1.2% in the energy for each area, -0.04 eV (-0.4%) in the ionisation energy and +0.40 eV (+10.1%) in the gap.", "All these functionals put the anatase, brookite and α-PbO₂-type crystals under rutile, but calorimetry has the first two 27 and 7 meV per cation over it (Ranade et al., 2002), so comparisons of TiO2's phases are biased against rutile."], "thickness_at_the_crystal's_density_nm": 0.71, "r²SCAN+rVV10_phase": "Of the 12 bonds that its middle has as cut, it has broken 0, and it has made 0 new. As vectors they lie 0.16 Å from the crystal's. The coordination there is 6.0. So it keeps its phase.", "energies": {"about": "The film's energy over that of its crystal, for the area of its two faces, so it's their mean.", "surface_energy_J_per_m2": {"r²SCAN+rVV10": 1.35, "r²SCAN": 1.173, "PBEsol": 1.096, "LDA": 1.329, "one-shot HSE06": 1.084, "HSE06": 1.095, "spread_as_percent_of_the_main_value": 20}, "the_compound's_usual_phase": "rutile (P4₂/mnm)", "the_film's_energy_over_that_phase's_crystal_meV_per_cation": {"r²SCAN+rVV10": 796.1, "r²SCAN": 653.1, "PBEsol": 586.6, "LDA": 752.3, "one-shot HSE06": 552.2, "HSE06": 557.4}, "its_own_crystal's_part_of_that_meV_per_cation": {"r²SCAN+rVV10": -4.3, "r²SCAN": -42.5, "PBEsol": -63.4, "LDA": -35.8, "one-shot HSE06": -90.5, "HSE06": -91.7}}, "r²SCAN+rVV10_stress": {"about": "The film's stress beyond its crystal's, as the mean of its two faces. It's positive where a face would shrink, and x is along the cell's first axis.", "surface_stress_N_per_m": {"xx": 2.91, "yy": 2.94, "xy": -0.08}}, "levels_eV": {"the_top's_vacuum_over_the_bottom's": {"r²SCAN+rVV10": 0.0, "r²SCAN": 0.0, "PBEsol": 0.0, "LDA": 0.0, "HSE06": 0.0}, "about_the_edges": "Against the vacuum beside each face. The film's own edges are its last filled and first empty levels, wherever in the film they lie. The crystal's edges are those of the bulk, placed by the mean potential at the middle layers' cations, so they leave out surface states and confinement.", "the_film's_own_edges": {"r²SCAN+rVV10": {"top": {"ionisation_energy": 6.83, "electron_affinity": 4.3}, "bottom": {"ionisation_energy": 6.84, "electron_affinity": 4.3}, "gap": 2.54}, "one-shot HSE06": {"top": {"ionisation_energy": 7.52, "electron_affinity": 3.42}, "bottom": {"ionisation_energy": 7.53, "electron_affinity": 3.42}, "gap": 4.1}, "HSE06": {"top": {"ionisation_energy": 7.51, "electron_affinity": 3.82}, "bottom": {"ionisation_energy": 7.52, "electron_affinity": 3.82}, "gap": 3.69}}, "the_crystal's_edges": {"r²SCAN+rVV10": {"top": {"ionisation_energy": 7.28, "electron_affinity": 4.73}, "bottom": {"ionisation_energy": 7.28, "electron_affinity": 4.74}, "gap": 2.55}, "one-shot HSE06": {"top": {"ionisation_energy": 7.97, "electron_affinity": 3.92}, "bottom": {"ionisation_energy": 7.97, "electron_affinity": 3.92}, "gap": 4.06}, "HSE06": {"top": {"ionisation_energy": 7.99, "electron_affinity": 4.32}, "bottom": {"ionisation_energy": 7.99, "electron_affinity": 4.32}, "gap": 3.67}}}, "r²SCAN+rVV10_structure": {"about": "Coordinations are Hoppe's effective ones, with their weighted bond lengths. An anion's charge is Bader's, with its hydrogens'. A face's anions are those down to 1.2 Å under its outer layer of cations.", "space_group_within_0.05_A": "C2", "its_cut_leaves_two_like_faces": true, "the_crystal": {"coordination": 6.0, "bond_A": 1.945, "bader_charge_e": 2.36, "anions": ["4 O on 3 cations at 1.95 Å, -1.18 e"]}, "layers_of_cations_from_the_top": {"coordination": [4.2, 6.0, 4.2], "bond_A": [1.88, 1.944, 1.88], "bader_charge_e": [2.28, 2.35, 2.28]}, "spacings_between_them_A": [2.329, 2.331], "their_changes_from_the_crystal's_percent": [-2.2, -2.2], "each_face's_anions_and_any_foreign_ones_inside": {"top": ["1 O on 2 cations at 1.97 Å, -1.10 e", "1 O on 3 cations at 1.95 Å, -1.19 e"], "bottom": ["1 O on 2 cations at 1.97 Å, -1.10 e", "1 O on 3 cations at 1.95 Å, -1.19 e"]}, "cell_A": [[3.775, 0.0, 0.0], [0.0, 3.775, 0.0], [0.0, 0.0, 19.8]], "fractional_positions": {"O": "0.9413 0.4981 0.6458; 0.4431 0.9982 0.5990; 0.5210 0.4962 0.5207; 0.9963 0.9725 0.4793; 0.4941 0.0492 0.4011; 0.9942 0.5518 0.3542", "Ti": "0.5040 0.4981 0.6177; 0.4895 0.0025 0.5000; 0.9942 0.9892 0.3823"}}, "run_times": ["a crystal's r²SCAN+rVV10 relaxation in VASP, with steps from PET-MAD, 2 runs (6 atoms): 218 to 370 s each on 8 vCPUs (AMD EPYC, Intel Xeon).", "a search of the faces with the learned potential PET-MAD, 2 runs (9 atoms): 111 to 124 s each on 16 vCPUs (AMD EPYC, Intel Xeon).", "a film's r²SCAN+rVV10 relaxation in VASP, with steps from PET-MAD (9 atoms): 187 s on 8 vCPUs (AMD EPYC).", "a film's single points in VASP, in r²SCAN+rVV10, r²SCAN, PBEsol and the LDA, with Bader's charges by critic2 (9 atoms): 178 s on 8 vCPUs (AMD EPYC).", "a film's one-shot HSE06 single point in VASP, after one in r²SCAN+rVV10 (9 atoms): 131 s on 8 vCPUs (AMD EPYC).", "a film's HSE06 single point in VASP, after one in r²SCAN+rVV10 (9 atoms): 753 s on 16 vCPUs (AMD EPYC).", "a crystal's single points in VASP, in r²SCAN+rVV10, r²SCAN, PBEsol and the LDA, with Bader's charges by critic2, 3 runs (6 atoms): 78 to 302 s each on 8 vCPUs (AMD EPYC).", "a crystal's one-shot HSE06 single point in VASP, after one in r²SCAN+rVV10, 3 runs (6 atoms): 133 to 351 s each on 8 vCPUs (AMD EPYC).", "a crystal's HSE06 single point in VASP, after one in r²SCAN+rVV10, 2 runs (6 atoms): 1,172 to 1,873 s each on 16 vCPUs (AMD EPYC).", "a crystal's HSE06 single point in VASP, after one in r²SCAN+rVV10 (6 atoms): 2,179 s on 32 vCPUs (AMD EPYC).", "a crystal's r²SCAN+rVV10 relaxation in VASP, with steps from PET-MAD, 2 runs (12 to 24 atoms): 394 to 976 s each on 16 vCPUs (AMD EPYC, Intel Xeon)."]}